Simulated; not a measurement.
{"formula": "K2YbBe2F8", "space_group": "R-3m", "property": "relaxed structure and formation energy", "method": {"name": "r²SCAN", "program": "our DFT code", "known_error": "On oxides and halides in our tests, it missed measured formation enthalpies by 0.07 eV per atom and volumes by 1% on average. Its competing phases and elements may have used any of our builds. Put on one zero, their energies agreed within 0.13 meV per atom in nine of ten, but about one magnetic run in fifty ended in another state."}, "notes": ["A learned potential took the relaxation's first steps, and DFT finished it. No distortion of lower symmetry was looked for, except any that an order of spins or orbitals brings, so the crystal may be unstable against one.", "The values with spin–orbit coupling rest on a further run, with no atom moved. All the others leave it out. In our tests on six compounds, our DFT code and VASP differed by 0.01 eV per atom on average in the coupling's effect on the formation energy.", "The hull is built from a list of measured and predicted phases of these elements, in the same method. Most of those were relaxed by a learned potential and then loosely by DFT, which in a few left the potential's cell as it was.", "A label such as F1 counts that element's sites, in the structure's order.", "The formation energy is relative to bcc K, fcc Yb, hcp Be and F₂ molecules.", "Our list of phases has no other structure of this formula, so none was compared.", "r²SCAN binds trivalent Yb too weakly, by about 0.6 eV for each Yb atom beyond its usual error, and divalent YbCl₂ by 0.4, in our tests against measurement.", "With spin–orbit coupling a gap in r²SCAN is usually too narrow, so it needn't be nearer the real one than the gap without."], "caution": "Some of these results are doubtful; see the notes after them.", "values": {"formation_energy_eV_per_atom": -3.523, "energy_above_hull_meV_per_atom": 22, "cohesive_energy_eV_per_atom": 4.93, "band_gap_eV": 0.6, "gap_is_direct": true, "least_direct_gap_eV": 0.6, "density_g_per_cm3": 4.23, "volume_Å3_per_atom": 12.73, "magnetic_order": "none", "formation_energy_with_spin_orbit_eV_per_atom": -3.511, "band_gap_with_spin_orbit_eV": 0.0, "dimensions_of_bonding": 3, "is_polar": false, "nearest_neighbours_Å": {"Be–F": 1.52, "Yb–F": 2.43, "K–F": 2.49}, "neighbours": {"K": "10 F (1 at 2.49, 3 at 2.74 and 6 at 2.80 Å)", "Yb": "12 F (6 at 2.43 and 6 at 3.08 Å) [distorted YbF₁₂ icosahedron]", "Be": "4 F (1 at 1.52 and 3 at 1.55 Å) [BeF₄ tetrahedron]", "F1": "1 Be at 1.52 Å, 1 K at 2.49 Å and 3 Yb at 3.08 Å", "F2": "1 Be at 1.55 Å, 1 Yb at 2.43 Å and 3 K (1 at 2.74 and 2 at 2.80 Å)"}, "shortest_distances_of_other_pairs_Å": {"Yb–Be": 3.35, "K–K": 3.36, "K–Be": 3.37}, "lowest_mixture_of_other_formulas": [{"formula": "KBeF3", "space_group": "P2_12_12_1", "share_of_atoms": 0.623, "formation_energy_eV_per_atom": -3.383, "structure_is_from": "the Materials Project"}, {"formula": "KYb4F10", "space_group": "I4/m", "share_of_atoms": 0.286, "formation_energy_eV_per_atom": -4.043, "structure_is_by_analogy": true}, {"formula": "KBe2F5", "space_group": "C2", "share_of_atoms": 0.082, "formation_energy_eV_per_atom": -3.43, "structure_is_by_analogy": true}, {"formula": "YbBe13", "space_group": "Fm-3c", "share_of_atoms": 0.009, "formation_energy_eV_per_atom": -0.163, "structure_is_from": "the Materials Project"}], "energy_above_that_mixture_meV_per_atom": 22}, "structure": {"cell": {"a": 5.329, "c": 20.184}, "sites": [["K", "6c", 0, 0, 0.2001], ["Yb", "3a", 0, 0, 0], ["Be", "6c", 0, 0, 0.3987], ["F", "6c", 0, 0, 0.3233], ["F", "18h", 0.1592, 0.8408, 0.5763]], "relaxed_in": "r²SCAN", "before_relaxation": {"source": "a guess, made by putting other elements into another crystal's structure, and relaxing or resizing it with learned potentials", "space_group": "R-3m", "cell": {"a": 5.316, "c": 20.067}, "sites": [["K", "6c", 0, 0, 0.1995], ["Yb", "3a", 0, 0, 0], ["Be", "6c", 0, 0, 0.3988], ["F", "6c", 0, 0, 0.3228], ["F", "18h", 0.1602, 0.8398, 0.5763]]}}, "notes_on_the_results": {"notes": ["With a gap as narrow as this crystal's, r²SCAN can put the wrong valley lowest, as it does in Ge.", "Through its 12 F, Yb shares edges with 6 Yb and 6 Be. Through its 4 F, Be shares edges with 3 Yb. That count leaves out K.", "The relaxed crystal is itself among the listed phases, one built by analogy with a form of K₂SrBe₂F₈.", "No moments survive from a start with parallel spins.", "The band gap is direct, at Γ. The valence bands are as high at the zone-boundary point k = (0.5, 0, 0.5), to within 0.01 eV. r²SCAN puts ytterbium's filled 4f states too high, so the real gap may be much wider than r²SCAN's. Here k is in the reciprocal axes of the conventional cell.", "With spin–orbit coupling any gap is at most 0.02 eV.", "The ground state's energy and bands, with and without spin–orbit coupling, are from runs with 0.005 eV of smearing, since a wider one can hold a slight gap open. Its structure was relaxed with 0.05 eV."]}, "run_times": {"relaxation_and_ground_state": ["The learned potential PET-MAD, first guess at the structure, which DFT may not use (13 atoms): 19 s on 4 vCPUs (AMD EPYC).", "Our DFT code, r²SCAN single point, 4 runs (13 atoms): from 10 s (108 k-points) to 16 s (108 k-points, spin-polarised) on 4 vCPUs (Intel Xeon), summing to 54 s.", "Our DFT code, r²SCAN relaxation (13 atoms, 128 k-points, 7 steps): 21 s on 4 vCPUs (Intel Xeon).", "Our DFT code, r²SCAN single point with band energies (13 atoms, 196 k-points, bands at 91 k-points): 8 s on 16 vCPUs (Intel Xeon).", "Our DFT code, r²SCAN single point with band energies (13 atoms, 196 k-points, bands at 19 k-points): 12 s on 4 vCPUs (Intel Xeon).", "Our DFT code, r²SCAN+SOC single point with band energies, 2 runs (13 atoms, 108 k-points): 6 s (bands at 10 k-points) and 15 s (with a search for the band edges over many further k-points) on 16 vCPUs.", "Our DFT code, r²SCAN single point, 2 runs (13 atoms): 25 s (108 k-points) and 38 s (245 k-points) on 4 vCPUs (Intel Xeon).", "Our DFT code, r²SCAN single point with band energies, 2 runs (13 atoms, 196 k-points): 13 s (bands at 19 k-points) and 18 s (bands at 91 k-points) on 4 vCPUs (Intel Xeon).", "Our DFT code, r²SCAN+SOC single point with band energies (13 atoms, 108 k-points, bands at 10 k-points): 94 s on 4 vCPUs (Intel Xeon).", "Together these used 27 vCPU-minutes."]}}